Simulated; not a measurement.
{"step": "CHNH* → CNH* + H*", "face": "RhAl(110)", "about": "Part of a network of reactions for the thermal atomic layer deposition of RhAl on itself. The slab was cut from the crystal at rev-vdW-DF2's lattice (a = 2.990 Å), and is 6.4 Å thick, with its lowest 50% of atoms held and Al and Rh outermost. In rev-vdW-DF2 it had the lowest surface energy of 8 endings of 5 low-index faces that aren't polar, each in its smallest cell, at chemical potentials midway between those of the film's equilibria with its two neighbouring solids. In rev-vdW-DF2's tests of this slab with Cl, CO and an adatom, a finer k-mesh than the energies' moved an energy of adsorption by up to 0.04 eV (2.3%), a wider cell (where the site was the same) by 0.009 eV (0.5%), and more held layers by 0.06 eV (3.7%), where the percentages are of those energies' mean size.", "method": "Plane-wave PAW DFT in our DFT code. rev-vdW-DF2 made the structures and vibrations, from starts that learned potentials proposed, and r²SCAN+rVV10, optB88-vdW and RPBE are single points on those structures. optB88-vdW is close kin to rev-vdW-DF2, so their agreement shows little, and RPBE has no dispersion, so it binds large fragments too weakly. A star marks what is adsorbed. Each fragment is alone in its cell on a clean face, where a film that grows is crowded and rough. Energies are electronic, with no zero-point energy unless they say so. The slab is Al32Rh32, with its lowest 32 atoms held, in a cell of 1.01 nm² by 22.5 Å, with a dipole correction. Its k-mesh is 2×2 shifted for structures and 3×3 for energies, which are extrapolated from a Gaussian smearing of 0.2 eV. Each energy had a search for lower electronic states. rev-vdW-DF2's also tested for a magnet, and the other methods have spin only where it found one. Wavenumbers are with the slab held still, so by the reduced mass the stretch of a bond to one of its atoms is too low, by up to about half where that atom is much the lighter. Reactants and products are each at their lowest found, and apart, from runs that aren't among those timed here. Atoms count as bonded within 1.22 times the sum of their covalent radii plus 0.1 Å, and hollows of different stacking aren't told apart.", "search": "The learned potential PET-MAD began 18 scans and 40 guesses with the bonds half made, and refined the lowest, which it also tried at 24 other places. Another learned potential climbed from 32 copies of the lowest tops. DFT tried 3 of the lowest paths, and a lower one may exist. Moves between sites and conformers are taken to be faster than the step. One calculator jumped between all these structures, which is the likely cause of any warning on its trajectory's energy.", "known_errors": ["Against 15 barriers of small molecules on Ru, Rh, Ir and NiAl, derived from measurements (three are those of functionals that match molecular beams, one of them RPBE), the mean absolute error was 0.41 eV (46% of the mean size) in rev-vdW-DF2, 0.50 (55%) in r²SCAN+rVV10, 0.35 (39%) in optB88-vdW and 0.16 (18%) in RPBE. On average rev-vdW-DF2 put the 7 from the gas 0.56 eV (77%) too low, the 5 splittings on the surface 0.29 eV (31%) too low and the 3 recombinations 0.28 eV (22%) too high. In rev-vdW-DF2, 29 differences between them of over 0.2 eV (0.87 on average) were 58% off, and 86% had the right sign. So rev-vdW-DF2 missed our pass mark (0.2 eV and 25%, with differences under 50% off and 85% right in sign). RPBE met it. Trends between faces are barely tested. No measured case had a halogen, a precursor or a large ligand, or was on Mo or a silicide.", "A random 162 steps were searched again on PET-MAD alone, about three times as hard and from another seed. In rev-vdW-DF2 its top was over 0.1 eV lower (about 14% of a typical barrier) in 24, and that much higher in 11. Only 10 of the lower ones were converged saddles that lead to the products, and those were at most 0.5 eV lower.", "As a test of the program alone, VASP made r²SCAN+rVV10 single points on the same structures for 1099 steps of smaller fragments without spin. Its barriers differed from our DFT code's by a mean 0.004 eV (0.6% of their mean size), and by at most 0.03."], "outcome": "The top is a saddle that was converged on DFT's forces, with a negative curvature along its mode. DFT relaxations from its two sides gave the structures before and after it. Those could stop at 0.05 eV/Å, so either may be a shelf and no true minimum.", "top_above_the_reactants_eV": {"rev-vdW-DF2": 1.2, "r²SCAN+rVV10": 1.25, "optB88-vdW": 1.25, "RPBE": 1.14, "range": "0.11 eV, 9% of their mean size (0.05 eV without RPBE)"}, "reaction_energy_eV": {"rev-vdW-DF2": 0.09, "r²SCAN+rVV10": 0.07, "optB88-vdW": 0.11, "RPBE": -0.14, "range": "0.25 eV, 244% of their mean size (0.04 eV without RPBE)", "signs": "differ, but only by RPBE's"}, "rates": {"about": "By transition-state theory, at kT/h over the highest in free energy of the top and the two sides, with no tunnelling, diffusion or count of equivalent paths. Where two fragments meet, a constant is per site, and is to be multiplied by both coverages. The adsorbate's atoms vibrate harmonically on a rigid slab, with imaginary modes and those under 50 cm⁻¹ raised to that, which understates the entropy of what is loosely bound.", "°C": [200, 300, 400], "forward": {"rev-vdW-DF2_zero_point_change_to_the_top_eV": -0.17, "rev-vdW-DF2_prefactor_over_the_top_at_300_°C_per_s": "1.9e+13", "log10_rate_constant_per_s": {"rev-vdW-DF2": [2.2, 4.3, 5.7], "r²SCAN+rVV10": [1.7, 3.8, 5.3], "optB88-vdW": [1.8, 3.9, 5.3], "RPBE": [2.8, 4.7, 6.1], "range": [1.1, 0.9, 0.8], "range_without_RPBE": [0.5, 0.5, 0.4]}}, "backward": {"rev-vdW-DF2_zero_point_change_to_the_top_eV": 0.04, "rev-vdW-DF2_prefactor_over_the_top_at_300_°C_per_s": "2.3e+11", "log10_rate_constant_per_s": {"rev-vdW-DF2": [-0.8, 1.3, 2.7], "r²SCAN+rVV10": [-1.6, 0.7, 2.2], "optB88-vdW": [-1.1, 1.0, 2.5], "RPBE": [-2.7, -0.3, 1.4], "range": [1.9, 1.6, 1.3], "range_without_RPBE": [0.8, 0.6, 0.5]}}}, "in_rev-vdW-DF2": {"apart": {"CHNH*": "C to 2 Rh; N to 1 Al and 1 Rh", "CNH*": "C to 1 Rh", "H*": "H to 1 Al and 2 Rh"}, "along_the_path": {"before": {"eV_against_the_top_on_the_structures_mesh": -1.21, "parting_C1–H2_Å": 1.1, "bonded": "C to 2 Rh; N to 1 Al and 1 Rh"}, "top": {"eV_against_the_top_on_the_structures_mesh": 0.0, "parting_C1–H2_Å": 1.57, "bonded": "C to 1 Al and 2 Rh; H to 1 Rh; N to 1 Al"}, "after": {"eV_against_the_top_on_the_structures_mesh": -0.9, "parting_C1–H2_Å": 3.13, "bonded": "C to 2 Rh; H to 1 Al and 2 Rh"}}, "at_the_top": {"bonds_to_the_slab_Å": {"C1–Rh(s)": [2.01, 2.12], "C1–Al(s)": [2.2], "H2–Rh(s)": [1.67], "N3–Al(s)": [2.18]}, "own_bonds_Å": {"C1–N3": 1.29, "N3–H4": 1.03}, "bader_charge_e": -0.7, "bader_charges_e": {"C1": 0.22, "H2": -0.04, "N3": -1.26, "H4": 0.38}, "work_function_eV": {"clean": 5.05, "with_it": 4.82}, "d_band_centre_of_the_bonded_atoms_when_clean_eV": -1.61, "largest_move_of_a_slab_atom_Å": 0.27, "wavenumbers_cm-1": "782i 161 208 314 337 490 617 713 1029 1438 1718 3313", "structure_Å": "C1 0.00 0.00 1.33; H2 -1.45 -0.55 1.59; N3 0.84 -0.55 2.14; H4 0.53 -1.38 2.68; Al(s) 1.50 -1.05 0.12; Rh(s) 0.30 1.39 -0.09; Rh(s) -1.34 -0.89 -0.04"}}, "run_times": ["a search for a fragment's poses with the learned potential PET-MAD (68 atoms): 122 s on 16 vCPUs (AMD EPYC).", "a search for a step's saddles with the learned potential PET-MAD (68 atoms): 799 s on 16 vCPUs (AMD EPYC).", "rev-vdW-DF2 search for a saddle and its ends in our DFT code, with the learned potential PET-MAD choosing the steps, 2 runs (68 atoms): 109 to 634 s each on 16 vCPUs (AMD EPYC).", "rev-vdW-DF2 relaxation of a slab in our DFT code (64 atoms): 21 s on 16 vCPUs (AMD EPYC).", "rev-vdW-DF2 single point on a slab in our DFT code, with a search for lower electronic states, 3 runs (64 to 68 atoms): 12 to 139 s each on 16 vCPUs (AMD EPYC).", "r²SCAN+rVV10 single point on a slab in our DFT code, with a search for lower electronic states, 2 runs (64 to 68 atoms): 55 to 292 s each on 16 vCPUs (AMD EPYC, Intel Xeon).", "optB88-vdW single point on a slab in our DFT code, with a search for lower electronic states, 2 runs (64 to 68 atoms): 19 to 38 s each on 16 vCPUs (AMD EPYC).", "RPBE single point on a slab in our DFT code, with a search for lower electronic states, 2 runs (64 to 68 atoms): 16 to 34 s each on 16 vCPUs (AMD EPYC, Intel Xeon).", "searches for saddles and their ends with a learned potential, and not DFT (68 atoms): 20 s on one shared H100.", "rev-vdW-DF2 force constants of an adsorbate by finite differences in our DFT code (68 atoms): 237 s on 16 vCPUs (AMD EPYC)."]}